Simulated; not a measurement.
{"formula": "Cu2MgO4", "space_group": "I4_1/a", "property": "point defect", "of": {"defect": "interstitial Mg"}, "method": {"name": "r²SCAN supercell at one k-point, searched from several starting structures in PBEsol, corrected for its size, and set against HSE06's band edges", "program": "VASP 6.6.1, with our DFT code for the band edges and the permittivity, and pydefect 0.10.1 for the correction"}, "notes": ["Charges from +2 to 0 were calculated, in a supercell of 84 atoms whose images lie 9.7 Å apart. There, at one mean-value k-point, away from Γ, VASP relaxed eight defect structures with PBEsol, and then, with r²SCAN, the best at each charge that the defect held. A relaxation stops, often at its first step in the second functional, once it is predicted to gain under 4 meV more in the first or 8 meV in the second, and that gain is counted. One that runs out of steps may have up to 50 meV left. The size correction (after Kumagai and Oba) uses a static permittivity of 11 to 24 by axis.", "By these energies the crystal can't form from O₂ at 1000 K and 1 bar (−1.10 eV for O), so, of the growths that its competing phases allow, the one that needs the least of that gas is taken, whether or not it is the best. These energies put the crystal 10 meV per atom above its competing phases of other formulas, which is within the functional's error, so it is taken as level with them, which narrows the chemical potentials' range or fixes them. From its element at 0 K, whatever else that would form, it costs 5.95 eV less.", "Only its likeliest places were calculated, so a lower one may have been missed. Only the nearest neighbours are listed, so longer bonds may be left out.", "The remaining notes are on the crystal's structure and ground state.", "In our tests on oxides and fluorides of Cu or Ag that is beyond divalent, the gap in r²SCAN was typically 45 to 65% narrower than HSE06's, which may itself be too wide."], "caution": "Some of these results are doubtful; see the notes after them.", "structure": {"origin_choice": 2, "cell": {"a": 5.368, "c": 9.313}, "sites": [["Cu", "8c", 0, 0, 0], ["Mg", "4b", 0, 0.25, 0.625], ["O", "16f", 0.1569, 0.0468, 0.8272]], "relaxed_in": "r²SCAN", "starting_structure": "a calculated one from the Alexandria database"}, "values": {"host_band_gap_eV": 2.12, "stable_charges": [2, 1], "further_charges_may_be_stable": true, "transition_levels": [{"charges": "+2/+1", "above_valence_band_eV": null, "below_conduction_band_eV": null}], "formation_energy_with_fermi_level_at_valence_band_top_eV": {"+2": 0.73, "+1": null}, "formation_energy_with_fermi_level_in_mid_gap_eV": 2.85, "growth_for_these_energies": {"chemical_potentials_from_elements_at_0_K_eV": {"Mg": -5.95}, "in_equilibrium_with": ["the phases into which the crystal would decompose, in its place", "solid MgO from the Materials Project"]}}, "ground_state": {"method": "r²SCAN", "program": "our DFT code", "energy_above_hull_meV_per_atom": 12, "magnetic_order": "none"}, "notes_on_the_results": {"notes": ["Aligned by the mean electrostatic potential, HSE06's valence-band top lies 0.93 eV below r²SCAN's, and its conduction-band bottom 0.33 eV above r²SCAN's, whose gap is 0.86 eV with the supercell's settings. Unless it is said below, a deep level stays put while those edges move, so its depth changes by that edge's shift.", "The level (+2/+1) isn't settled: at a charge of +1, no state was found that holds its electron, but with a calculated band mass of 1.9 free-electron masses that would be bound too tightly for a hydrogen-like model. It isn't known whether the defect can turn negative.", "At a charge of +2, it has 4 O at 1.86 to 2.23 Å, and one Mg atom has moved 1.0 Å away from it.", "These further numbers aren't settled. By r²SCAN's own states, at +2, +1 and 0, the metastable (+1/0) lies 0.63 eV below the conduction-band bottom, and (+2/+1) lies 3.77 eV inside the conduction band. A level so far inside a band says little of the defect, since one of its two states is then far from the lowest at its charge.", "Whether a charge more negative than +1 is stable isn't known, since that turns on an energy that this method can't give.", "These numbers aren't settled, and are only for information. With the Fermi level at the valence-band top, the formation energy came out at 2.60 eV or less at a charge of +1 and 4.60 eV or less at 0. A bound isn't a run's energy, but that of the next charge with a weakly bound carrier added."], "on_the_method": {"known_error": "This sort of defect wasn't checked systematically, but donors' levels deeper than 0.1 eV were 0.4 eV from measured ones on average, and anion vacancies' 0.6 eV; formation energies were 0.5 eV off for Schottky and Frenkel pairs, nearly all in halides, and a like calculation of neutral oxygen vacancies was 0.8 eV off."}}, "run_times": {"this_property": ["Our DFT code, r²SCAN single point (14 atoms, 75 k-points): 3 s on 4 vCPUs (AMD EPYC).", "Our DFT code, HSE06 single point with band energies (14 atoms, 5×5×5 k-mesh, bands at 1 k-point): 47 s on 16 vCPUs (Intel Xeon).", "Our DFT code, r²SCAN single point with band energies (14 atoms, 128 k-points, bands at 4 k-points): 4 s on 4 vCPUs (AMD EPYC).", "Our DFT code, r²SCAN DFPT Γ-point phonons, permittivity and Born charges with their ground state (14 atoms, 6×6×6 k-mesh, further k-points of its own for the field's response): 47 s on 16 vCPUs (AMD EPYC).", "pydefect, finite-size charge corrections, 8 runs: 2 to 3 s each on 4 vCPUs, summing to 20 s.", "Its runs, timed or not, include those on the perfect crystal, and any on an element, but not those behind its hull of competing phases."]}}